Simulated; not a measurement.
{"formula": "Ti2Pd3", "space_group": "C2/m", "property": "orbital make-up of the electronic states", "method": {"name": "r²SCAN, with Löwdin's projections of the states", "program": "our DFT code", "known_error": "In our tests on 61 crystals, our DFT code and VASP agreed within 0.05 eV on a centre and 1 point on a share nine times in ten, but another choice of orbitals often changes a share by 10 to 60% of itself, and typically moves a centre by 0.1 eV, or by 0.3 for an early metal's d and 0.7 for a metal's p."}, "notes": ["Our DFT code projects the states on free atoms' orbitals, made orthogonal by Löwdin's method, and our own script averages over energy, so counts and shares are approximate.", "A shell's centre is the mean energy of the middle 80% of its filled states, over all its element's atoms, and its marks are the means around their 10% and 90% points. Its count includes its share of the bonds, so a formally empty shell has one too.", "Energies are from the Fermi level, and states are counted down to −12 eV, or −17 for Ti 3d. A shell may have gaps between its marks, so its centre is a mean and needn't be a level. Weight in a distant band can pull a mark far out, and the centre too.", "Densities of states are of both spins, and are converged to about 5%, except beside narrow peaks and in dips. Those at the Fermi level are averaged over about 0.1 eV, so beside a steep edge they take in its tail.", "The rest of the states lies in shells that aren't named, such as most elements' outer s, or in no orbital, as between the atoms. Most metals' empty p shells aren't projected on, so their neighbours' counts and shares take in part of that weight."], "caution": "The crystal's structure or ground state is in some doubt; see the notes after the results.", "values": {"filled_shells": {"Ti 3d": {"electrons_per_atom": 2.8, "centre_eV": -2.06, "lower_mark_eV": -4.9, "upper_mark_eV": -0.2}, "Pd 4d": {"electrons_per_atom": 9.2, "centre_eV": -3.66, "lower_mark_eV": -5.2, "upper_mark_eV": -2.0}}, "states_at_the_fermi_level_per_eV_per_atom": 0.75, "mean_states_per_eV_per_atom_in_ranges_from_the_fermi_level": {"−1.5 to 0 eV": 0.65, "−0.3 to 0 eV": 0.8, "0 to 0.3 eV": 0.75, "0 to 1.5 eV": 1.04}, "shares_at_the_fermi_level_percent": {"Ti 3d": 65, "Pd 4d": 17, "the rest": 18}, "states_at_the_fermi_level_per_eV_per_atom_of_its_element": {"Ti 3d": 1.22, "Pd 4d": 0.22}}, "structure": {"cell": {"a": 8.787, "b": 3.88, "c": 6.121, "beta": 132.84}, "sites": [["Ti", "4i", 0.4263, 0, 0.2124], ["Pd", "2a", 0, 0, 0], ["Pd", "4i", 0.1988, 0, 0.6125]], "relaxed_in": "r²SCAN", "starting_structure": "a calculated one from the Alexandria database"}, "ground_state": {"method": "r²SCAN", "program": "our DFT code", "energy_above_hull_meV_per_atom": 34, "magnetic_order": "ferromagnetic", "kind_of_order_is_decided_in_this_method": false}, "notes_on_the_results": {"notes": ["Within 1.5 eV of the Fermi level the density of states, per eV and atom and averaged over about 0.1 eV, is highest (1.36) at the upper end of that range. Within 1.5 eV of the Fermi level it is lowest (0.49) at −0.75 eV.", "The remaining notes are on the crystal's structure and ground state.", "The crystal lies 34 meV per atom above another structure of this formula, a measured one (COD 1522188) in space group Cmcm.", "The magnetic order is undecided, since the lowest states are too close to rank with confidence. DFT often gives a metal weak moments that the real one lacks, so this one's may not be real."]}, "run_times": {"this_property": ["Our DFT code, r²SCAN single point with density of states (5 atoms, 11×11×11 k-mesh, 20×20×20 k-mesh for the density of states, spin-polarised): 61 s on 16 vCPUs (AMD EPYC)."]}}